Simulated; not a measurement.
{"property": "migration barrier of a dopant or an impurity", "host": "C", "host_structure": "diamond-cubic", "guest": "Na", "defect": "interstitial Na", "charge": 1, "unpaired_electrons": 0, "choice_of_charge": "Only this charge was tried. It needn't be the stable one at a given Fermi level.", "definition": "The highest point of the lowest path that was found on which the guest can travel without end in at least one direction, counted from the defect's lowest form (a form is a relaxed local minimum), at a fixed charge and spin. As for diffusion in equilibrium, the path needn't pass through that form, though a guest that starts there has to get out of it first. The guest may take a host atom's site while that atom stays beside it (within 3.3 Å for the lowest form, unless the path has a lower one, and about 4.7 Å on the way, or 0.3 Å more in the larger cell). It leaves out the energy to form the defect, and any trapping at others.", "method": "Plane-wave PAW DFT in our DFT code, on the host's r²SCAN lattice, with the supercell fixed and all atoms free. Forms were relaxed from many starts and joined by climbing-image elastic bands, in r²SCAN at 420 eV, in 128 sites with one mean-value k-point. The search then went on from its low forms and hops in 432 sites with the Γ point. In all it took 49 relaxations and 22 bands in r²SCAN. r²SCAN's barrier is from single points on the deciding structures, at 520 eV with one mean-value k-point. HSE06's adds to each of those the change from r²SCAN to HSE06 in the 128-site cell, where both relaxed the forms and the bands. HSE06 had no search of its own. The barrier has no spin polarisation. Single points at 420 eV, with the searches' k-points, then tested the lowest form and the highest saddle against r²SCAN's triplet and, if that lay under 2.5 eV above, against a start with opposite spins. Warnings about magnetism can come from those. A charged cell has a uniform background, and no correction, which would nearly cancel in a barrier. There is no zero-point, thermal, spin–orbit or added dispersion term.", "known_errors": "Against measured barriers of interstitials, r²SCAN missed 13 in covalent semiconductors, mostly silicon, by 0.11 eV on average (at worst 0.75 too low); 5 of H, Li and He in TiO₂, SnO₂ and In₂O₃ by 0.42 eV on average (at worst 1.15 too low); and 10 loosely measured ones, most in nitrides, by 0.43 eV on average (at worst 1.15 too low). HSE06 did about as well. None was of a halogen or in HfO₂, ZrO₂ or Al₂O₃, and a measured barrier can include trapping or be along a harder direction. The search can miss a lower form or path. A second one, with other random starts and twice the effort, moved 3 of 97 barriers by over 0.1 eV. VASP, on the same structures, came within 0.02 eV of 18 r²SCAN barriers of closed-shell defects in hosts with a gap, on average, and 0.11 at worst.", "migration_barrier_eV": {"r2SCAN": 2.0, "HSE06": 2.1}, "r2SCAN_barrier_is_for_travel": "in all three dimensions", "directions": {"about": "These are r²SCAN's as relaxed, and those by extent count from form A. Directions and planes are in the conventional cell, and stand for their equivalents, which together may span more dimensions than one path does. All but the lowest had a lighter search, and so are upper bounds.", "r2SCAN_barriers_by_extent_of_travel_eV": {"in all three dimensions": 2.01}}, "path": {"about": "Structures and energies here are r²SCAN's as relaxed, before the final single points, and energies count from form A. A letter stands for all of a form's copies by symmetry, and a hop may be taken either way. Up to five of the lowest forms are listed, with those on the path. Other atoms than those named may lie well off their sites.", "forms": {"A": {"r2SCAN_energy_eV": 0.0, "is": "Na between the sites. Nearest to the guest are 10 C at 1.73 to 1.91 Å."}, "B": {"r2SCAN_energy_eV": 2.4, "is": "Na between the sites. Nearest to the guest are 9 C at 1.80 to 2.08 Å."}}, "hops": [{"hop": 1, "between": ["A", "A"], "largest_moves": "Na by 1.5 Å", "r2SCAN_energies_along_it_eV": [0.0, 0.84, 2.01, 0.84, 0.0], "is_the_highest": true}], "a_sequence_of_hops_that_repeats": [1], "at_the_highest_saddle": "Nearest to the guest are 6 C at 1.74 Å."}, "r2SCAN_as_relaxed_by_sites_in_the_supercell_eV": {"128": 2.13, "432": 2.01, "128, for the larger cell's form and saddle": 2.13}, "structures": {"about": "The cells are the host's r²SCAN ones. The atoms are those within 4.5 Å of the guest, in Å from it, as r²SCAN relaxed them. The saddle needn't lie beside the lowest form.", "space_group": "Fd-3m (227)", "conventional_cell_ang": [[3.56, 0.0, 0.0], [0.0, 3.56, 0.0], [0.0, 0.0, 3.56]], "supercell_ang": [[0.0, 10.68, 10.68], [10.68, 0.0, 10.68], [10.68, 10.68, 0.0]], "lowest_form": ["Na 0.00 0.00 0.00", "C 1.00 1.00 1.00", "C -1.00 1.00 -1.00", "C -1.00 -1.00 1.00", "C 1.00 -1.00 -1.00", "C 0.00 1.91 0.00", "C 0.00 0.00 1.91", "C 1.91 0.00 0.00", "C -1.91 0.00 0.00", "C 0.00 0.00 -1.91", "C 0.00 -1.91 0.00", "C -0.90 2.71 0.90", "C -0.90 0.90 2.71", "C -2.71 0.90 0.90", "C 0.90 2.71 -0.90", "C 0.90 -0.90 2.71", "C 2.71 0.90 -0.90", "C 2.71 -0.90 0.90", "C 0.90 0.90 -2.71", "C -2.71 -0.90 -0.90", "C 0.90 -2.71 0.90", "C -0.90 -0.90 -2.71", "C -0.90 -2.71 -0.90", "C -1.78 1.78 1.78", "C 1.78 1.78 -1.78", "C 1.78 -1.78 1.78", "C -1.78 -1.78 -1.78", "C 1.83 1.83 1.83", "C -1.83 1.83 -1.83", "C -1.83 -1.83 1.83", "C 1.83 -1.83 -1.83", "C 0.90 2.69 2.69", "C -2.69 2.69 -0.90", "C -2.69 -0.90 2.69", "C 2.69 2.69 0.90", "C 2.69 0.90 2.69", "C -0.90 2.69 -2.69", "C -2.69 0.90 -2.69", "C -0.90 -2.70 2.69", "C -2.69 -2.70 0.90", "C 2.69 -0.90 -2.69", "C 2.69 -2.70 -0.90", "C 0.90 -2.69 -2.69", "C 0.00 3.58 1.79", "C 0.00 1.79 3.58", "C -1.79 3.58 0.00", "C -1.79 0.00 3.58", "C -3.58 1.79 0.00", "C -3.58 0.00 1.79", "C 1.79 3.58 0.00", "C 0.00 3.58 -1.79", "C 1.79 0.00 3.58", "C 3.58 1.79 0.00", "C 0.00 -1.79 3.58", "C 3.58 0.00 1.79", "C -3.58 0.00 -1.79", "C 0.00 1.79 -3.58", "C -3.58 -1.79 0.00", "C -1.79 0.00 -3.58", "C 3.58 0.00 -1.79", "C 0.00 -3.58 1.79", "C -1.79 -3.58 0.00", "C 1.79 0.00 -3.58", "C 3.58 -1.79 0.00", "C 0.00 -1.79 -3.58", "C 1.79 -3.58 0.00", "C 0.00 -3.58 -1.79"], "highest_saddle": ["Na 0.00 0.00 0.00", "C 0.53 -1.57 0.53", "C -1.57 0.53 0.53", "C -0.53 -0.53 1.57", "C 0.53 0.53 -1.57", "C -0.53 1.57 -0.53", "C 1.57 -0.53 -0.53", "C -1.31 -1.31 -1.31", "C 1.31 1.31 1.31", "C -0.42 -0.42 -2.27", "C -0.42 -2.27 -0.42", "C -2.27 -0.42 -0.42", "C 0.42 0.42 2.27", "C 2.27 0.42 0.42", "C 0.42 2.27 0.42", "C -1.39 -1.39 2.32", "C 1.39 -2.32 1.39", "C -2.32 1.39 1.39", "C -1.39 2.32 -1.39", "C 2.32 -1.39 -1.39", "C 1.39 1.39 -2.32", "C -1.34 -3.13 0.46", "C -3.13 0.46 -1.34", "C 0.46 -3.13 -1.34", "C -3.13 -1.34 0.46", "C -1.34 0.46 -3.13", "C 0.46 -1.34 -3.13", "C -0.46 1.34 3.13", "C 1.34 -0.46 3.13", "C 3.13 -0.46 1.34", "C -0.46 3.13 1.34", "C 1.34 3.13 -0.46", "C 3.13 1.34 -0.46", "C -2.24 -2.24 1.36", "C 2.24 -1.36 2.24", "C -2.24 1.36 -2.24", "C 1.36 -2.24 -2.24", "C -1.36 2.24 2.24", "C 2.24 2.24 -1.36", "C -2.21 -2.21 -2.21", "C 2.21 2.21 2.21", "C 0.45 -3.16 2.26", "C 2.26 -3.16 0.45", "C -3.16 2.26 0.45", "C -2.26 -0.45 3.16", "C -0.45 -2.26 3.16", "C -3.16 0.45 2.26", "C 0.45 2.26 -3.16", "C 2.26 0.45 -3.16", "C -2.26 3.16 -0.45", "C 3.16 -2.26 -0.45", "C 3.16 -0.45 -2.26", "C -0.45 3.16 -2.26", "C -4.03 -0.44 1.35", "C -0.44 -4.02 1.35", "C -4.03 1.35 -0.44", "C 1.35 -4.03 -0.44", "C 4.03 -1.35 0.44", "C -1.35 4.03 0.44", "C -1.35 0.44 4.03", "C 0.44 -1.35 4.03", "C -0.44 1.35 -4.03", "C 1.35 -0.44 -4.03", "C 0.44 4.03 -1.35", "C 4.03 0.44 -1.35"]}, "warnings_in_any_run_including_those_set_aside": {"cutoff_below_recommended": "The cutoff of 420 eV is below the recommended 500 eV.", "neb_end_point": "The last end point has a residual force of 0.184 eV/Å, so the barrier from this end point is underestimated.", "lost_moment": "An atom or the cell lost its initial magnetic moment."}, "run_times": ["a first look at one charge, with several r²SCAN relaxations side by side, in our DFT code (129 atoms): 69 s on 16 vCPUs (AMD EPYC).", "a stretch of the search, which is many r²SCAN relaxations and elastic bands, in our DFT code, 2 runs (129 to 433 atoms): 823 to 1,524 s each on 16 vCPUs (AMD EPYC).", "r²SCAN single point, in our DFT code, 2 runs (129 atoms): 17 to 35 s each on 16 vCPUs (AMD EPYC).", "r²SCAN single point, at the higher cutoff and on the finer mesh, in our DFT code, 2 runs (433 atoms): 65 to 71 s each on 16 vCPUs (AMD EPYC).", "relaxations in r²SCAN and then in HSE06, in our DFT code (129 atoms): 47 s on 16 vCPUs (AMD EPYC).", "elastic bands in r²SCAN and then in HSE06, with their ends' relaxations, in our DFT code (129 atoms): 183 s on 16 vCPUs (AMD EPYC).", "HSE06 single point, in our DFT code (129 atoms): 40 s on 16 vCPUs (AMD EPYC).", "r²SCAN single points that test a closed shell against spin-polarised states, in our DFT code, 3 runs (129 to 433 atoms): 49 to 291 s each on 16 vCPUs (AMD EPYC)."]}